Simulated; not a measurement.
{"formula": "ZrOsP", "space_group": "Pnma", "property": "electric field gradients and quadrupole couplings", "method": {"name": "r²SCAN", "program": "our DFT code", "known_error": "These runs use's own PAW data, which differ from the ground state's."}, "notes": ["The gradients are for atoms at rest. Vzz is the tensor's principal value of largest size. A coupling is the size of eQVzz/h, for the isotope's tabulated quadrupole moment Q (Stone, IAEA, INDC(NDS)-0833, 2021).", "Spin–orbit coupling is left out, which can move the gradients at and beside Os. In our tests it moved some heavy elements' by next to nothing, and Bi's in Bi₂Se₃ by over half.", "We haven't compared a gradient at Os with measurement, so the known error doesn't cover it."], "caution": "Some of these results are doubtful; see the notes after them.", "structure": {"cell": {"a": 6.457, "b": 3.913, "c": 7.3}, "sites": [["Zr", "4c", 0.0195, 0.25, 0.1789], ["Os", "4c", 0.1522, 0.25, 0.561], ["P", "4c", 0.2781, 0.25, 0.8777]], "relaxed_in": "r²SCAN", "starting_structure": "a calculated one from the Materials Project"}, "values": {"sites": {"Zr": {"Vzz_1e21_V_per_m2": -5.07, "asymmetry": 0.31, "isotope": "91Zr", "quadrupole_coupling_size_MHz": 21.6, "highest_NQR_line_MHz": 6.36}, "Os": {"Vzz_1e21_V_per_m2": 7.48, "asymmetry": 0.16, "Vzz_axis": "towards a neighbouring P", "isotope": "189Os", "quadrupole_coupling_size_MHz": 155, "highest_NQR_line_MHz": 78.1}, "P": {"Vzz_1e21_V_per_m2": 0.94, "asymmetry": 0.11}}}, "ground_state": {"method": "r²SCAN", "program": "our DFT code", "energy_above_hull_meV_per_atom": 11, "magnetic_order": "none"}, "notes_on_the_results": {"notes": ["By Löwdin's projections in our DFT code, Os's d orbitals hold 7.21 electrons, and dxy + dx²−y² − (dxz + dyz)/2 − dz² is +0.08, with z along the axis of Vzz. These counts move charge from anions to cations, so they compare only between sites with like neighbours, and to about 0.03 electron. A positive imbalance makes Vzz more positive, but uneven p orbitals, which aren't counted, often outweigh it.", "At Zr and P, a coarser mesh of k-points may change the gradient by up to a quarter, or by 0.04 × 10²¹ V/m² where it is small.", "The remaining notes are on the crystal's structure and ground state.", "An estimate puts this formula's other structure higher. It rests on a stored DFT result in VASP's r²SCAN, shifted by a fit to the scale of our DFT code's r²SCAN. Only the shift depends on a structure that a learned potential relaxed."]}, "run_times": {"this_property": ["Our DFT code, r²SCAN single point with electric field gradients (12 atoms, 1,008 k-points): 1.7 min on 4 vCPUs (Intel Xeon).", "Our DFT code, r²SCAN single point with electric field gradients on a coarser k-mesh as a check (12 atoms, 480 k-points): 64 s on 4 vCPUs (Intel Xeon).", "Our DFT code, r²SCAN single point (12 atoms, 480 k-points): 34 s on 4 vCPUs (AMD EPYC).", "Together these used 13 vCPU-minutes."]}}